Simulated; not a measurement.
{"formula": "MgTa2O6", "space_group": "P4_2/mnm", "property": "large polarons", "method": {"name": "r²SCAN, by Fröhlich's model and Feynman's solution of it, from the band masses, the Born charges and the vibrations at Γ", "program": "dft", "known_error": "In our tests on six simple semiconductors and halides, the electrons' coupling lay within 20% of the value that follows from measurements in five (listed by Devreese, arXiv:cond-mat/0004497) and was half of it in CuCl (whose measured phonon we took from memory), and holes, edges of d or f bands and compounds of Pb, Bi or Po weren't tested."}, "notes": ["Spin–orbit coupling is left out. Where the edge is made of the p, d or f levels of Ta, it can change a mass severalfold, and the other values change with the mass.", "Masses are in electron masses, at the polar phonons' energy from each band edge, and α is the Fröhlich coupling. The model leaves out short-range forces, which can trap a carrier whatever its α.", "Here k is in the reciprocal vectors of the cell that is given.", "The remaining notes are on the crystal's structure and ground state.", "A real form can lie above another if it is made at high pressure or temperature. DFT can also misrank two forms, as r²SCAN puts rutile above anatase, and hcp Co above bcc.", "In a wide-gap oxide of Ti, V, Nb, Ta, Mo or W, the gap in r²SCAN is typically 0 to 15% below the measured edge of absorption, by our tests."], "caution": "Some of these results are doubtful; see the notes after them.", "values": {"electron_frohlich_coupling": 3.19, "electron_polaron_binding_meV": 292, "electron_polaron_mass_m_e": 3.8, "hole_frohlich_coupling": 3.2, "hole_polaron_binding_meV": 293, "hole_polaron_mass_m_e": 3.9, "mean_longitudinal_polar_phonon_meV": 88}, "structure": {"cell": {"a": 4.724, "c": 9.191}, "sites": [["Mg", "2a", 0, 0, 0], ["Ta", "4e", 0, 0, 0.3322], ["O", "4f", 0.3106, 0.3106, 0], ["O", "8j", 0.2977, 0.2977, 0.3244]], "relaxed_in": "r²SCAN", "starting_structure": "a measured one from the Crystallography Open Database"}, "ground_state": {"method": "r²SCAN", "program": "dft", "energy_above_hull_meV_per_atom": 6, "magnetic_order": "none"}, "notes_on_the_results": {"notes": ["ε∞ is 4.69 and ε₀ is 31.4, and 1/ε∞ − 1/ε₀, as a mean over directions, is 0.182. The longitudinal polar modes that screen most lie between 52 and 101 meV.", "Electrons, at a point near k = (0.2, 0, 0): the conductivity mass is 1.7, and α uses ⟨√m⟩² = 1.9. Summed over the polar modes, α is 3.19, and with a mean phonon of 87 meV the length √(ħ/2mω) is 4.8 Å. The polaron is bound by 292 meV, and its mass is 3.8. With the band's anisotropy, the coupling is taken to add to the polaron's mass as α = 3.55 would in a round band. By direction and band, the masses run from about 0.97 to 3.2 or more, so one mass stands for them only roughly. So heavy a carrier, with so short a length, may really be a small polaron, which this model doesn't describe. At Γ the conduction bands are within 0.05 eV of this edge, which a parabola with that conductivity mass wouldn't be, so the electrons' values are rough.", "Holes, at Γ: the conductivity mass is 2.0, and α uses ⟨√m⟩² = 2.0. Summed over the polar modes, α is 3.20, and with a mean phonon of 88 meV the length √(ħ/2mω) is 4.7 Å. The polaron is bound by 293 meV, and its mass is 3.9. So heavy a carrier, with so short a length, may really be a small polaron, which this model doesn't describe.", "The remaining notes are on the crystal's structure and ground state.", "The crystal lies 6 meV per atom above another structure of this formula, one built by analogy with a form of CdTa₂O₆, in space group Pbcn."]}, "run_times": {"this_property": ["r²SCAN DFPT Γ-point phonons, permittivity and Born charges with their ground state (18 atoms, 75 k-points, 144-point k-mesh for the field's response in a reduced basis): 1.7 min on 16 vCPUs (AMD EPYC).", "r²SCAN single point with band energies (18 atoms, 75 k-points, bands at 99 k-points): 5 s on 16 vCPUs (AMD EPYC).", "r²SCAN single point with band energies, 2 runs (18 atoms, 75 k-points): 4 s (bands at 1 k-point) and 9 s (bands at 49 k-points) on 4 vCPUs (AMD EPYC).", "Together these used 29 vCPU-minutes."]}}